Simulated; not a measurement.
{"formula": "Zr3Fe4Si4", "space_group": "Immm", "property": "plasma frequency and Fermi velocity", "method": {"name": "r²SCAN", "program": "The DFT code and BoltzTraP2 26.3.1", "known_error": "In our tests on 28 metals, its plasma frequencies missed the measured ones by 13% in the median and were mostly too high, most of all in the magnets Fe and FeSn, at 1.7 and 2.6 times the measured."}, "notes": ["BoltzTraP2 interpolated the bands from 1386 irreducible k-points. The sums over the Fermi surface are at 300 K, without spin–orbit coupling, averaged over magnetic domains. The plasma frequency is Drude's, unscreened. All electrons are taken to have one mean free path λ, which isn't calculated. Correlations that make electrons heavier are left out.", "These are the figures of the magnetic order that is given, and can change much with that order.", "The remaining notes are on the crystal's structure and ground state.", "r²SCAN puts the magnetic metals Cr, Fe and Co too low in energy beside many of their compounds, so one that has been made can seem unstable, most of all where that element is among its competing phases.", "r²SCAN can give a metal moments that are too large, or that the real one lacks, and can choose the wrong order."], "caution": "The crystal's structure or ground state is in some doubt; see the notes after the results.", "values": {"plasma_frequency_eV": 1.92, "rms_fermi_velocity_1e5_m_per_s": 2.07, "resistivity_times_mean_free_path_1e-16_ohm_m2": 29.8, "lowest_plasma_frequency_eV": 1.37, "highest_plasma_frequency_eV": 2.35, "resistivity_times_mean_free_path_along_best_axis_1e-16_ohm_m2": 22.2, "resistivity_times_mean_free_path_along_worst_axis_1e-16_ohm_m2": 52.5}, "structure": {"cell": {"a": 3.907, "b": 6.494, "c": 12.787}, "sites": [["Zr", "2a", 0, 0, 0], ["Zr", "4j", 0.5, 0, 0.3739], ["Fe", "8l", 0, 0.3146, 0.3253], ["Si", "4h", 0, 0.1907, 0.5], ["Si", "4i", 0, 0, 0.2203]], "relaxed_in": "r²SCAN", "starting_structure": "a calculated one from the Alexandria database"}, "ground_state": {"method": "r²SCAN", "program": "dft", "energy_above_hull_meV_per_atom": 19, "magnetic_order": "antiferromagnetic"}, "notes_on_the_results": {"notes": ["The plasma frequency is 2.35 eV along a, 1.91 along b and 1.37 along c, with a root mean square of 1.92. On their own k-mesh, these sums have 0.49 states per eV and atom at the Fermi level.", "The resistivity times λ is 22.2 × 10⁻¹⁶ Ω m² along a, 27.3 along b and 52.5 along c, with a harmonic mean of 29.8.", "The remaining notes are on the crystal's structure and ground state.", "In its magnetic order, a distortion shifts atoms by up to 0.02 Å, which is averaged out in the structure that is given."]}, "run_times": {"this_property": ["r²SCAN single point with band energies, 11 runs (22 atoms, 288 k-points, spin-polarised): from 57 s (bands at 205 k-points) to 2.6 min (bands at 347 k-points) on 16 vCPUs (AMD EPYC), summing to 22 min.", "BoltzTraP2, band interpolation and Boltzmann transport, 4 runs (22 atoms, 20 bands): from 5 s (205 irreducible k-points) to 16 s (1,386 irreducible k-points) on 4 vCPUs (AMD EPYC), summing to 34 s.", "Together these used 6.0 vCPU-hours."]}}